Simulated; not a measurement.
{"formula": "GaV4S8", "space_group": "F-43m", "property": "the elastic constants, and the bulk, shear and Young's moduli", "method": {"name": "small strains, starting from the crystal as relaxed in optB86b-vdW", "program": "VASP 6.6.1", "run_in": "optB86b-vdW", "as_run": ["VASP strained the relaxed crystal, in optB86b-vdW."], "in_general": "The cell is strained slightly along each independent direction, its atoms are relaxed, and the elastic constants are read from the stresses, in the ground state's own method and magnetic order. The moduli are Hill's means for a dense polycrystal at 0 K. They say how a perfect crystal gives at first, and nothing of when it yields or breaks. Our DFT code, VASP or ABINIT gives the forces and stresses, and our own scripts fit the constants to them. Outside our DFT code they also relax the atoms, and they correct VASP's stress for its cutoff.", "caveats": ["The ground state's runs didn't search the filling of the open d or f shell, so a state of lower energy, perhaps with a gap, may have been missed."]}, "notes": ["VASP strained the relaxed crystal, in optB86b-vdW."], "caution": "Some of these results are doubtful; see the notes after them.", "values": {"bulk_modulus_in_GPa": null, "shear_modulus_in_GPa": null, "Young's_modulus_in_GPa": null}, "structure": {"cell": {"a": 9.607}, "sites": [["Ga", "4a", 0, 0, 0], ["V", "16e", 0.396, 0.396, 0.396], ["S", "16e", 0.1371, 0.1371, 0.1371], ["S", "16e", 0.63, 0.63, 0.63]], "relaxed_in": "optB86b-vdW", "starting_structure": "a measured one from the Crystallography Open Database"}, "notes_on_the_results": {"notes": ["Stiffness: no reliable result. A strained cell lies 2.4 meV per atom lower than it would if its stress were linear in the strain, so the stresses give no reliable elastic constants. That can happen where a strain lets an open shell's orbitals or spins settle into another state, or where the crystal is near an instability.", "A linear fit to the stresses all the same gives, in GPa, C₁₁ = 137, C₁₂ = 55.6, C₄₄ = 31.1 (atoms relaxed under strains of about 2%, averaged over magnetic domains). Hill's mean of those gives a bulk modulus of 82.7 GPa and a shear modulus of 34.6 GPa. These numbers may be far off, and don't count as results."], "on_the_method": {"caveats": ["Its ground state is ferrimagnetic by opposed spins, unequal in size or number, on sites that are all alike in the starting structure."]}}, "run_times": {"this_calculation": ["The learned potential PET-OMat, finite-difference Hessian to precondition DFT's relaxation, 5 runs (13 atoms): 14 to 17 s each on 4 vCPUs (AMD EPYC), summing to 80 s.", "VASP, optB86b-vdW relaxation in a fixed cell for the elastic constants, 5 runs (13 atoms, 9×9×9 k-mesh, spin-polarised): from 19 min (4 steps) to 2.6 h (7 steps) on 16 vCPUs, summing to 8.7 h.", "VASP, optB86b-vdW single point for the elastic constants (13 atoms, 9×9×9 k-mesh, spin-polarised): 9.7 min on 16 vCPUs (AMD EPYC).", "Together these used 143 vCPU-hours."]}}